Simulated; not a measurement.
{"formula": "Tl3Mo10O30", "space_group": "C2/m", "property": "magnetic ground state among collinear orders", "method": {"name": "r²SCAN+U (U = 2.7 eV on Mo)", "program": "dft", "known_error": "On oxides and halides with a U in our tests, it told rightly whether a magnet has a net moment or is an antiferromagnet in 158 of 184, missed measured ordered moments by 0.3 μB on average, and gave an order to 10 of 11 that really have none. Its competing phases and elements may have used any of our builds. Put on one zero, their energies agreed within 0.13 meV per atom in nine of ten, but about one magnetic run in fifty ended in another state."}, "notes": ["The moments are spins alone, and a site's is that within a sphere whose radius is about 0.4 of its atom's shortest bond.", "A label such as Mo2 counts that element's sites, in the structure's order.", "The values with spin–orbit coupling rest on a further run, with no atom moved and the spins started along c. All the others leave it out."], "caution": "Some of these results are doubtful; see the notes after them.", "structure": {"cell": {"a": 18.755, "b": 7.549, "c": 10.188, "beta": 119.52}, "sites": [["Tl", "2a", 0, 0, 0], ["Tl", "4i", 0.3121, 0, 0.7646], ["Mo", "4i", 0.2757, 0, 0.3281], ["Mo", "8j", 0.0773, 0.2435, 0.4571], ["Mo", "8j", 0.1393, 0.2509, 0.8446], ["O", "4e", 0.25, 0.25, 0], ["O", "4i", 0.0767, 0, 0.4907], ["O", "4i", 0.1419, 0, 0.8268], ["O", "4i", 0.1843, 0, 0.1645], ["O", "4i", 0.2509, 0, 0.4695], ["O", "4i", 0.3429, 0, 0.1904], ["O", "4i", 0.4107, 0, 0.5079], ["O", "8j", 0.0399, 0.2578, 0.6448], ["O", "8j", 0.0904, 0.28, 0.9438], ["O", "8j", 0.0968, 0.238, 0.3119], ["O", "8j", 0.1846, 0.2583, 0.6577]], "relaxed_in": "r²SCAN+U (U = 2.7 eV on Mo)", "starting_structure": "a calculated one from the Materials Project"}, "values": {"magnetic_order": "ferromagnetic", "kind_of_order_is_decided_in_this_method": false, "net_moment_μB_per_formula_unit": 1.0, "magnetisation_T": 0.019, "site_moments_μB": {"Mo2": 0.22, "Mo3": -0.09, "O1": 0.06, "O2": -0.1, "O10": -0.04}, "with_spin_orbit": {"sizes_of_spin_moments_μB": {"Mo": {"from": 0.01, "to": 0.22}}, "net_spin_moment_μB_per_formula_unit": 1.0}, "without_it_on_the_same_k_points": {"sizes_of_spin_moments_μB": {"Mo": {"from": 0.01, "to": 0.22}}, "net_spin_moment_μB_per_formula_unit": 1.0}, "list_of_orders": [{"order": "spins opposed in none of the Mo2–Mo2 pairs at 3.42 Å, all at 6.10 Å and all at 8.28 Å", "energy_meV_per_magnetic_atom": 0.0}, {"order": "parallel spins", "energy_meV_per_magnetic_atom": 0}, {"order": "spins opposed in none of the Mo2–Mo2 pairs at 3.42 Å, none at 6.10 Å and all at 8.28 Å", "energy_meV_per_magnetic_atom": 23}, {"order": "spins opposed in all of the Mo2–Mo2 pairs at 3.42 Å, all at 6.10 Å and all at 8.28 Å", "energy_meV_per_magnetic_atom": 24}]}, "ground_state": {"method": "r²SCAN+U", "program": "dft", "energy_above_hull_meV_per_atom": 16}, "notes_on_the_results": {"notes": ["By their coarse meshes of k-points, the list's energies can be several meV off.", "The magnetic order is undecided, since the lowest states are too close to rank with confidence. One of them has opposed spins and no net moment, and the values are for another. The pairs that O bridges at over 140° are Mo–O–Mo at 3.68 Å (159°) and 3.87 Å (162°).", "This is the lowest state found from 14 collinear starts. The list's distances and energies, per magnetic atom, are from rougher runs with fewer k-points, on the structure relaxed from parallel spins. With the full k-points, and relaxed only where that promised a gain, the best other state lies within 0.1 meV per magnetic atom of it. The list leaves out further states, from +25 up. The atoms that count as magnetic here are 2/5 of the Mo.", "The electrons with a U may settle in several states, and this is the lowest that a search found in this cell.", "It is a half-metal, with its gap in the majority spin.", "The crystal comes out as a metal with its U, which suits insulators: a U favours moments, and an order of charges or orbitals that would open a gap can be missed."]}}